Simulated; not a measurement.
{"series": "Ions by the loss of X from In(NMe2)2X, in the gas", "what_changes": "the ligand X", "about": "These values are gathered from the members' own records, and the series may have further members that aren't given here. A pair of members is compared in the methods that have both. The methods disagree on it if two put it in opposite orders, each by more than any stated margin, and it's otherwise too close to tell if one is within that margin. Signs are counted likewise. A percentage is null where the mean size is within the margin. Agreement between methods doesn't show that they're right.", "quantities": [{"quantity": "the threshold at 0 K of dissociative attachment, with the electron on what is lost, in eV", "methods_and_checks": ["A threshold is the least energy that an electron has to bring for the parts at rest, with no barrier or resonance calculated, and a negative one means that the step gives out energy. Single points in PySCF, in a triple-zeta basis with diffuse functions (quadruple zeta for CCSD(T)), on ωB97X-D3(BJ) structures, with a shared spin–orbit shift and, unless the value is vertical, zero-point energy. A member may never have been made. Each ion has the lowest form that any start reached. Other isomers weren't searched for, and may lie lower. Thresholds of attachment aren't checked against measurements."], "members": [{"member": "e⁻ + InH(NMe2)2 → In(NMe2)2 + H⁻ (X = H)", "ωB97M-V": 2.26, "PBE0-D3(BJ)": 2.21, "r²SCAN-D4": 2.03, "B2GP-PLYP-D3(BJ)": 2.35, "CCSD(T)": 2.25}, {"member": "e⁻ + InMe(NMe2)2 → In(NMe2)2 + CH3⁻ (X = Me)", "ωB97M-V": 2.68, "PBE0-D3(BJ)": 2.6, "r²SCAN-D4": 2.38, "B2GP-PLYP-D3(BJ)": 2.64}, {"member": "e⁻ + InCl(NMe2)2 → In(NMe2)2 + Cl⁻ (X = Cl)", "ωB97M-V": 0.5, "PBE0-D3(BJ)": 0.41, "r²SCAN-D4": 0.25, "B2GP-PLYP-D3(BJ)": 0.47}, {"member": "e⁻ + In(NMe2)3 → In(NMe2)2 + NMe2⁻ (X = NMe2, dimethylamido)", "ωB97M-V": 1.9, "PBE0-D3(BJ)": 1.74, "r²SCAN-D4": 1.49, "B2GP-PLYP-D3(BJ)": 1.88}], "agreement": {"margin": 0.05, "all methods": {"on_each_member's_sign": {"agree": 4, "disagree": 0}, "on_each_pair's_order": {"agree": 6, "disagree": 0}}, "PBE0-D3(BJ) against ωB97M-V": {"on_each_member's_sign": {"agree": 4, "disagree": 0}, "on_each_pair's_order": {"agree": 6, "disagree": 0}, "mean_difference": -0.095, "mean_absolute_difference_as_percent_of_the_mean_size": 5.2, "mean_absolute_difference_in_changes_between_members_as_percent_of_their_mean_size": 4.9}, "r²SCAN-D4 against ωB97M-V": {"on_each_member's_sign": {"agree": 4, "disagree": 0}, "on_each_pair's_order": {"agree": 6, "disagree": 0}, "mean_difference": -0.298, "mean_absolute_difference_as_percent_of_the_mean_size": 16.2, "mean_absolute_difference_in_changes_between_members_as_percent_of_their_mean_size": 8.6}, "B2GP-PLYP-D3(BJ) against ωB97M-V": {"on_each_member's_sign": {"agree": 4, "disagree": 0}, "on_each_pair's_order": {"agree": 6, "disagree": 0}, "mean_difference": 0.0, "mean_absolute_difference_as_percent_of_the_mean_size": 2.5, "mean_absolute_difference_in_changes_between_members_as_percent_of_their_mean_size": 5.8}}}, {"quantity": "the threshold at 0 K of dissociative ionisation, in eV", "methods_and_checks": ["A threshold is the least energy that an electron has to bring for the parts at rest, with no barrier or resonance calculated, and a negative one means that the step gives out energy. Single points in PySCF, in a triple-zeta basis with diffuse functions (quadruple zeta for CCSD(T)), on ωB97X-D3(BJ) structures, with a shared spin–orbit shift and, unless the value is vertical, zero-point energy. A member may never have been made. Each ion has the lowest form that any start reached. Other isomers weren't searched for, and may lie lower. The check that follows covers only the members that are marked as within it. On 16 measured thresholds of dissociative ionisation (of halomethanes, three hydrides and three carbonyls), ωB97M-V is off by a mean of 0.25 eV (2.1%), which passes the limit of 3% that was set beforehand, as do its trends."], "members": [{"member": "e⁻ + InH(NMe2)2 → In(NMe2)2⁺ + H + 2 e⁻ (X = H)", "note": "The methods disagree on the spin of In(NMe2)2⁺: the triplet is lower in r²SCAN-D4, by up to 0.07 eV. The relaxed In(NMe2)2⁺ is taken as the singlet in every method.", "ωB97M-V": 9.39, "PBE0-D3(BJ)": 9.2, "r²SCAN-D4": 9.26, "B2GP-PLYP-D3(BJ)": 9.18, "CCSD(T)": 9.35}, {"member": "e⁻ + InMe(NMe2)2 → In(NMe2)2⁺ + CH3 + 2 e⁻ (X = Me)", "note": "The methods disagree on the spin of In(NMe2)2⁺: the triplet is lower in r²SCAN-D4, by up to 0.07 eV. The relaxed In(NMe2)2⁺ is taken as the singlet in every method.", "ωB97M-V": 9.1, "PBE0-D3(BJ)": 8.94, "r²SCAN-D4": 8.8, "B2GP-PLYP-D3(BJ)": 8.92}, {"member": "e⁻ + InCl(NMe2)2 → In(NMe2)2⁺ + Cl + 2 e⁻ (X = Cl)", "note": "The methods disagree on the spin of In(NMe2)2⁺: the triplet is lower in r²SCAN-D4, by up to 0.07 eV. The relaxed In(NMe2)2⁺ is taken as the singlet in every method.", "ωB97M-V": 10.46, "PBE0-D3(BJ)": 10.34, "r²SCAN-D4": 10.37, "B2GP-PLYP-D3(BJ)": 10.31}, {"member": "e⁻ + In(NMe2)3 → In(NMe2)2⁺ + NMe2 + 2 e⁻ (X = NMe2, dimethylamido)", "note": "The methods disagree on the spin of In(NMe2)2⁺: the triplet is lower in r²SCAN-D4, by up to 0.07 eV. The relaxed In(NMe2)2⁺ is taken as the singlet in every method.", "ωB97M-V": 8.74, "PBE0-D3(BJ)": 8.54, "r²SCAN-D4": 8.44, "B2GP-PLYP-D3(BJ)": 8.67}], "agreement": {"margin": 0.05, "all methods": {"on_each_member's_sign": {"agree": 4, "disagree": 0}, "on_each_pair's_order": {"agree": 6, "disagree": 0}}, "PBE0-D3(BJ) against ωB97M-V": {"on_each_member's_sign": {"agree": 4, "disagree": 0}, "on_each_pair's_order": {"agree": 6, "disagree": 0}, "mean_difference": -0.168, "mean_absolute_difference_as_percent_of_the_mean_size": 1.8, "mean_absolute_difference_in_changes_between_members_as_percent_of_their_mean_size": 5.0}, "r²SCAN-D4 against ωB97M-V": {"on_each_member's_sign": {"agree": 4, "disagree": 0}, "on_each_pair's_order": {"agree": 6, "disagree": 0}, "mean_difference": -0.205, "mean_absolute_difference_as_percent_of_the_mean_size": 2.2, "mean_absolute_difference_in_changes_between_members_as_percent_of_their_mean_size": 14.7}, "B2GP-PLYP-D3(BJ) against ωB97M-V": {"on_each_member's_sign": {"agree": 4, "disagree": 0}, "on_each_pair's_order": {"agree": 6, "disagree": 0}, "mean_difference": -0.153, "mean_absolute_difference_as_percent_of_the_mean_size": 1.6, "mean_absolute_difference_in_changes_between_members_as_percent_of_their_mean_size": 8.3}}}, {"quantity": "the threshold at 0 K of dissociative attachment, with the electron on what remains, in eV", "methods_and_checks": ["A threshold is the least energy that an electron has to bring for the parts at rest, with no barrier or resonance calculated, and a negative one means that the step gives out energy. Single points in PySCF, in a triple-zeta basis with diffuse functions (quadruple zeta for CCSD(T)), on ωB97X-D3(BJ) structures, with a shared spin–orbit shift and, unless the value is vertical, zero-point energy. A member may never have been made. Each ion has the lowest form that any start reached. Other isomers weren't searched for, and may lie lower. Thresholds of attachment aren't checked against measurements."], "members": [{"member": "e⁻ + InH(NMe2)2 → In(NMe2)2⁻ + H (X = H)", "ωB97M-V": 0.97, "PBE0-D3(BJ)": 0.88, "r²SCAN-D4": 0.82, "B2GP-PLYP-D3(BJ)": 0.86, "CCSD(T)": 0.92}, {"member": "e⁻ + InMe(NMe2)2 → In(NMe2)2⁻ + CH3 (X = Me)", "ωB97M-V": 0.68, "PBE0-D3(BJ)": 0.61, "r²SCAN-D4": 0.36, "B2GP-PLYP-D3(BJ)": 0.59}, {"member": "e⁻ + InCl(NMe2)2 → In(NMe2)2⁻ + Cl (X = Cl)", "ωB97M-V": 2.03, "PBE0-D3(BJ)": 2.01, "r²SCAN-D4": 1.93, "B2GP-PLYP-D3(BJ)": 1.98}, {"member": "e⁻ + In(NMe2)3 → In(NMe2)2⁻ + NMe2 (X = NMe2, dimethylamido)", "ωB97M-V": 0.32, "PBE0-D3(BJ)": 0.21, "r²SCAN-D4": 0.0, "B2GP-PLYP-D3(BJ)": 0.34}], "agreement": {"margin": 0.05, "all methods": {"on_each_member's_sign": {"agree": 3, "disagree": 0, "too_close_to_tell": 1}, "on_each_pair's_order": {"agree": 6, "disagree": 0}}, "PBE0-D3(BJ) against ωB97M-V": {"on_each_member's_sign": {"agree": 4, "disagree": 0}, "on_each_pair's_order": {"agree": 6, "disagree": 0}, "mean_difference": -0.0725, "mean_absolute_difference_as_percent_of_the_mean_size": 7.3, "mean_absolute_difference_in_changes_between_members_as_percent_of_their_mean_size": 5.4}, "r²SCAN-D4 against ωB97M-V": {"on_each_member's_sign": {"agree": 3, "disagree": 0, "too_close_to_tell": 1}, "on_each_pair's_order": {"agree": 6, "disagree": 0}, "mean_difference": -0.222, "mean_absolute_difference_as_percent_of_the_mean_size": 22.2, "mean_absolute_difference_in_changes_between_members_as_percent_of_their_mean_size": 15.3}, "B2GP-PLYP-D3(BJ) against ωB97M-V": {"on_each_member's_sign": {"agree": 4, "disagree": 0}, "on_each_pair's_order": {"agree": 6, "disagree": 0}, "mean_difference": -0.0575, "mean_absolute_difference_as_percent_of_the_mean_size": 6.7, "mean_absolute_difference_in_changes_between_members_as_percent_of_their_mean_size": 7.9}}}]}